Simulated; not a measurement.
{"formula": "Tl5SbO5", "space_group": "Cmc2_1", "property": "Mössbauer parameters", "of": {"nucleus": "121Sb"}, "method": {"name": "r²SCAN", "program": "dft", "known_error": "In our tests its isomer shifts missed 16 measured ones by 0.5 mm/s on average, and its quadrupole couplings missed 83 measured ones of various elements, three of them Sb's, by 10% in the median."}, "notes": ["The parameters are for atoms at rest. Velocities are for the γ ray of 37.13 keV. The coupling is eQVzz, for the ground level's tabulated quadrupole moment Q of −543 mb (Stone, IAEA, INDC(NDS)-0833, 2021). A site's number counts its element's sites in the structure's order.", "The isomer shift is against InSb, from the density at the nucleus by a straight line that is fitted to the measured shifts of 16 sites. In our tests that line put InSb itself at +0.47 mm/s, and not at zero. How well it ranks similar crystals hasn't been tested.", "Spin–orbit coupling is left out, which can move the gradients at and beside Tl and Sb. In our tests it moved some heavy elements' by next to nothing, and Bi's in Bi₂Se₃ by over half.", "The remaining notes are on the crystal's structure and ground state.", "The gap in r²SCAN is typically 20 to 30% too narrow, by our tests."], "structure": {"cell": {"a": 10.877, "b": 11.979, "c": 13.761}, "sites": [["Tl", "4a", 0, 0.0231, 0], ["Tl", "4a", 0, 0.2397, 0.8401], ["Tl", "8b", 0.1631, 0.0258, 0.2449], ["Tl", "8b", 0.1623, 0.2621, 0.6062], ["Tl", "8b", 0.1604, 0.4619, 0.9872], ["Tl", "8b", 0.164, 0.3014, 0.3512], ["Sb", "4a", 0, 0.2579, 0.1352], ["Sb", "4a", 0, 0.4919, 0.7193], ["O", "4a", 0, 0.1978, 0.2711], ["O", "4a", 0, 0.3227, 0.0025], ["O", "4a", 0, 0.4368, 0.5835], ["O", "4a", 0, 0.4471, 0.3535], ["O", "8b", 0.1207, 0.3804, 0.18], ["O", "8b", 0.133, 0.3844, 0.752], ["O", "8b", 0.1313, 0.1496, 0.1016]], "relaxed_in": "r²SCAN", "starting_structure": "a measured one from the Crystallography Open Database"}, "values": {"sites": {"Sb1": {"isomer_shift_mm_per_s": 7.33, "quadrupole_coupling_mm_per_s": 1.6, "Vzz_1e21_V_per_m2": -3.66, "asymmetry": 0.78, "Vzz_axis": "towards a neighbouring O"}, "Sb2": {"isomer_shift_mm_per_s": 7.18, "quadrupole_coupling_mm_per_s": 3.67, "Vzz_1e21_V_per_m2": -8.37, "asymmetry": 0.17, "Vzz_axis": "towards a neighbouring O"}}, "mean_isomer_shift_mm_per_s": 7.25}, "ground_state": {"method": "r²SCAN", "program": "dft", "energy_above_hull_meV_per_atom": 0, "magnetic_order": "none"}, "notes_on_the_results": {"notes": ["By Löwdin's projections, Sb1's valence shell holds 1.01 s and 1.79 p electrons, of which the p orbital along the axis of Vzz holds 0.60 electrons, and the two across it 0.60 each on average; Sb2's valence shell holds 1.02 s and 1.80 p electrons, of which the p orbital along the axis of Vzz holds 0.60 electrons, and the two across it 0.60 each on average. These counts move charge from anions to cations, so they compare only between sites with like neighbours, and to about 0.03 electron. In our tests an imbalance of under 0.2 electron followed the gradient poorly. In a few test crystals an s electron was worth about −19 mm/s of shift, and a p electron +1."]}, "run_times": {"this_property": ["r²SCAN single point with electric field gradients (44 atoms, 48 k-points): 44 s on 16 vCPUs (AMD EPYC).", "r²SCAN single point (44 atoms, 48 k-points): 69 s on 16 vCPUs (AMD EPYC).", "Together these used 30 vCPU-minutes."]}}